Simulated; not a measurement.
{"formula": "K2Ce(PO4)2", "space_group": "P2_1/c", "property": "spin–orbit splittings at the band edges", "method": {"name": "r²SCAN with spin–orbit coupling", "program": "dft", "known_error": "In our tests on 11 semiconductors with no atom heavier than tellurium, r²SCAN's split-off energies were typically 5% under the measured ones (in Carrier and Wei, arXiv:cond-mat/0403409), while its gaps are usually too narrow, and its spin splittings have had only one test against measurement (Sakano et al., arXiv:1205.3005)."}, "notes": ["The bands, and so the gap, were made self-consistent with spin–orbit coupling, with no atom moved.", "The crystal has an inversion, which with time reversal keeps every level twofold, so no band's spins are split.", "Coordinates of k are in the reciprocal axes of the conventional cell.", "The remaining notes are on the crystal's structure and ground state.", "The gap in r²SCAN is typically 20 to 30% too narrow, by our tests."], "caution": "The crystal's structure or ground state is in some doubt; see the notes after the results.", "structure": {"cell": {"a": 7.631, "b": 10.898, "c": 9.583, "beta": 117.09}, "sites": [["K", "4e", 0.1477, 0.1278, 0.0454], ["K", "4e", 0.3339, 0.1158, 0.4558], ["Ce", "4e", 0.2562, 0.6394, 0.2806], ["P", "4e", 0.0655, 0.6383, 0.8539], ["P", "4e", 0.4642, 0.6304, 0.6375], ["O", "4e", 0.0282, 0.0203, 0.7371], ["O", "4e", 0.0347, 0.2467, 0.2457], ["O", "4e", 0.0547, 0.6426, 0.0106], ["O", "4e", 0.2446, 0.6056, 0.5284], ["O", "4e", 0.2797, 0.6486, 0.8808], ["O", "4e", 0.4381, 0.0217, 0.7498], ["O", "4e", 0.4478, 0.1434, 0.9786], ["O", "4e", 0.4934, 0.7494, 0.7319]], "relaxed_in": "r²SCAN", "starting_structure": "a calculated one from the Materials Project"}, "values": {"r²SCAN_gap_without_the_coupling_eV": 1.76, "r²SCAN_gap_with_the_coupling_eV": 1.63, "valence_top_at": "near k = (0.5, 0.46, 0)", "conduction_bottom_at": "zone-boundary point k = (0.5, 0, 0)", "valence_spin_splitting_meV": 0, "valence_spin_splitting_coefficient_α_eV_Å": 0, "conduction_spin_splitting_meV": 0, "conduction_spin_splitting_coefficient_α_eV_Å": 0}, "measured": ["Measured: band gap 2.46 eV (optical absorption)."], "ground_state": {"method": "r²SCAN", "program": "dft", "energy_above_hull_meV_per_atom": 0, "magnetic_order": "none"}, "notes_on_the_results": {"notes": ["Without the coupling, neither edge is a threefold level that lies clear of the other bands, so no split-off energy is given.", "The remaining notes are on the crystal's structure and ground state.", "Learned potentials relaxed some other structures of this formula and put them higher, and DFT didn't calculate them, so one may still be lower."]}, "run_times": {"this_property": ["r²SCAN+SOC single point with band energies (52 atoms, 20 k-points, with a search for the band edges over many further k-points): 73 s on 16 vCPUs (AMD EPYC)."]}}